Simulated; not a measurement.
{"formula": "Ag2CuTeS4", "space_group": "I-4", "property": "electric field gradients and quadrupole couplings", "method": {"name": "r²SCAN", "program": "dft", "known_error": "In our tests on 74 crystals, 83 quadrupole couplings of various elements lay typically 10% from the measured ones, and within 25% four times in five, though small ones can be far off."}, "notes": ["The gradients are for atoms at rest. Vzz is the tensor's principal value of largest size. A coupling is the size of eQVzz/h, for the isotope's tabulated quadrupole moment Q (Stone, IAEA, INDC(NDS)-0833, 2021). A site's number counts its element's sites in the structure's order.", "Spin–orbit coupling is left out, which can move the gradients at and beside Te. In our tests it moved some heavy elements' by next to nothing, and Bi's in Bi₂Se₃ by over half."], "caution": "Some of these results are doubtful; see the notes after them.", "values": {"sites": {"Ag1": {"Vzz_1e21_V_per_m2": 1.41, "asymmetry": 0.0}, "Ag2": {"Vzz_1e21_V_per_m2": 3.79, "asymmetry": 0.0}, "Cu": {"Vzz_1e21_V_per_m2": -2.41, "asymmetry": 0.0, "Vzz_axis": "along c", "isotope": "63Cu", "quadrupole_coupling_size_MHz": 12.8, "highest_NQR_line_MHz": 6.42}, "Te": {"Vzz_1e21_V_per_m2": 2.76, "asymmetry": 0.0}, "S": {"Vzz_1e21_V_per_m2": 14.4, "asymmetry": 0.09, "isotope": "33S", "quadrupole_coupling_size_MHz": 24.1, "highest_NQR_line_MHz": 12.1}}}, "structure": {"cell": {"a": 5.773, "c": 11.007}, "sites": [["Ag", "2a", 0, 0, 0], ["Ag", "2c", 0, 0.5, 0.25], ["Cu", "2b", 0, 0, 0.5], ["Te", "2d", 0, 0.5, 0.75], ["S", "8g", 0.2297, 0.2329, 0.6146]], "relaxed_in": "r²SCAN", "starting_structure": "a calculated one from the Alexandria database"}, "ground_state": {"method": "r²SCAN", "program": "dft", "energy_above_hull_meV_per_atom": 113, "magnetic_order": "none"}, "notes_on_the_results": {"notes": ["By Löwdin's projections, Cu's d orbitals hold 9.68 electrons, and dxy + dx²−y² − (dxz + dyz)/2 − dz² is −0.06, with z along the axis of Vzz. These counts move charge from anions to cations, so they compare only between sites with like neighbours, and to about 0.03 electron. A positive imbalance makes Vzz more positive, but uneven p orbitals, which aren't counted, often outweigh it.", "At Ag1, Ag2, Te and S, a coarser mesh of k-points may change the gradient by up to a quarter, or by 0.04 × 10²¹ V/m² where it is small."]}, "run_times": {"this_property": ["r²SCAN single point with electric field gradients, 2 runs (8 atoms): 11 s (1,024 k-points) and 22 s (2,304 k-points) on 16 vCPUs (AMD EPYC).", "r²SCAN single point (8 atoms, 576 k-points): 57 s on 4 vCPUs (Intel Xeon).", "Together these used 13 vCPU-minutes."]}}